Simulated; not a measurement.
{"formula": "La2AuGa7", "space_group": "P4mm", "property": "relaxed structure and formation energy", "method": {"name": "r²SCAN", "program": "dft", "known_error": "On alloys and other crystals with few anions or none in our tests, it missed measured formation enthalpies by 0.05 eV per atom and volumes by 1.5% on average. Its competing phases and elements may have used one too. Put on one zero, their energies agreed within 0.13 meV per atom in nine of ten, but about one magnetic run in fifty ended in another state."}, "notes": ["A learned potential took the relaxation's first steps, and DFT finished it. No distortion of lower symmetry was looked for, except any that an order of spins or orbitals brings, so the crystal may be unstable against one.", "The values with spin–orbit coupling rest on a further run, with no atom moved. All the others leave it out.", "The hull is built from a list of measured and predicted phases of these elements, in the same method. Most of those were relaxed by a learned potential and then loosely by DFT, which in a few left the potential's cell as it was.", "In our tests the cohesive energies of 22 transition metals missed by 0.4 eV per atom on average, and a compound carries its elements' errors in proportion.", "The states at the Fermi level are averaged over about 0.1 eV.", "A label such as La1 counts that element's sites, in the structure's order.", "The formation energy is relative to double hcp La, fcc Au and α-Ga.", "Our list of phases has no other structure of this formula, so none was compared.", "The relaxed crystal is itself among the listed phases, one from the Materials Project."], "structure": {"cell": {"a": 4.426, "c": 10.451}, "sites": [["La", "1a", 0, 0, 0], ["La", "1b", 0.5, 0.5, 0.4984], ["Au", "1a", 0, 0, 0.3691], ["Ga", "1a", 0, 0, 0.6095], ["Ga", "1b", 0.5, 0.5, 0.1098], ["Ga", "1b", 0.5, 0.5, 0.8736], ["Ga", "2c", 0.5, 0, 0.243], ["Ga", "2c", 0.5, 0, 0.7443]], "relaxed_in": "r²SCAN", "before_relaxation": {"source": "a calculated one from the Materials Project", "space_group": "P4mm", "cell": {"a": 4.428, "c": 10.439}, "sites": [["La", "1a", 0, 0, 0], ["La", "1b", 0.5, 0.5, 0.496], ["Au", "1a", 0, 0, 0.3672], ["Ga", "1a", 0, 0, 0.6071], ["Ga", "1b", 0.5, 0.5, 0.1092], ["Ga", "1b", 0.5, 0.5, 0.8723], ["Ga", "2c", 0.5, 0, 0.2415], ["Ga", "2c", 0.5, 0, 0.7425]]}}, "values": {"formation_energy_eV_per_atom": -0.654, "energy_above_hull_meV_per_atom": 0, "cohesive_energy_eV_per_atom": 3.77, "band_gap_eV": 0.0, "states_at_fermi_level_per_eV_per_atom": 0.27, "unenhanced_sommerfeld_coefficient_mJ_per_K2_per_mol_of_atoms": 0.63, "density_g_per_cm3": 7.81, "volume_Å3_per_atom": 20.48, "magnetic_order": "none", "formation_energy_with_spin_orbit_eV_per_atom": -0.662, "band_gap_with_spin_orbit_eV": 0.0, "states_at_fermi_level_with_spin_orbit_per_eV_per_atom": 0.27, "dimensions_of_bonding": 3, "is_polar": true, "nearest_neighbours_Å": {"Ga–Ga": 2.47, "Au–Ga": 2.51, "La–Ga": 3.33}, "neighbours": {"La1": "16 Ga at 3.33 to 3.47 Å", "La2": "12 Ga (4 at 3.34, 4 at 3.39 and 4 at 3.47 Å) and 4 Au at 3.41 Å", "Au": "5 Ga (1 at 2.51 and 4 at 2.58 Å) and 4 La at 3.41 Å", "Ga1": "1 Au at 2.51 Å, 4 Ga at 2.62 Å and 4 La at 3.34 Å", "Ga2 and Ga3": "5 Ga at 2.47 to 2.61 Å and 4 La at 3.33 to 3.40 Å", "Ga4": "2 Au at 2.58 Å, 6 Ga (2 at 2.61 and 4 at 3.13 Å) and 4 La (2 at 3.37 and 2 at 3.47 Å) [distorted cuboctahedron]", "Ga5": "8 Ga (2 at 2.59, 2 at 2.62 and 4 at 3.13 Å) and 4 La (2 at 3.39 and 2 at 3.47 Å) [distorted cuboctahedron]"}, "lowest_mixture_of_other_formulas": [{"formula": "LaAuGa3", "space_group": "I4mm", "share_of_atoms": 0.5, "formation_energy_eV_per_atom": -0.729, "structure_is_by_analogy": true}, {"formula": "LaGa3", "space_group": "C2/m", "share_of_atoms": 0.267, "formation_energy_eV_per_atom": -0.682, "structure_is_by_analogy": true}, {"formula": "LaGa6", "space_group": "C2/m", "share_of_atoms": 0.233, "formation_energy_eV_per_atom": -0.419, "structure_is_from": "our own calculations"}], "energy_above_that_mixture_meV_per_atom": -9}, "notes_on_the_results": {"notes": ["No lower state came from starting with parallel spins.", "It has no gap, as the valence and conduction bands overlap, by at least 0.66 eV.", "With spin–orbit coupling it has no gap, as the valence and conduction bands overlap by at least 0.57 eV. Without it there is none, as they overlap by at least 0.66 eV. The two overlaps come from different k-points, so a change in them needn't all be the coupling's."]}, "run_times": {"relaxation_and_ground_state": ["The learned potential PET-MAD, first guess at the structure, which DFT may not use (10 atoms): 12 s on 4 vCPUs (Intel Xeon).", "r²SCAN single point, 5 runs (10 atoms): from 16 s (192 k-points, light settings) to 28 s (432 k-points) on 4 vCPUs (AMD EPYC), summing to 1.9 min.", "r²SCAN relaxation (10 atoms, 196 k-points, 5 steps): 14 s on 16 vCPUs (AMD EPYC).", "r²SCAN single point with band energies, 2 runs (10 atoms, 256 k-points): 14 s (bands at 121 k-points) and 26 s (bands at 338 k-points) on 16 vCPUs (AMD EPYC).", "r²SCAN single point with band energies, 2 runs (10 atoms, 256 k-points): 21 s (bands at 20 k-points) and 35 s (bands at 38 k-points) on 4 vCPUs (AMD EPYC).", "r²SCAN single point with density of states (10 atoms, 147 k-points, 1,176-point k-mesh for the density of states): 14 s on 16 vCPUs (AMD EPYC).", "r²SCAN+SOC single point with density of states (10 atoms, 147 k-points, 1,176-point k-mesh for the density of states): 51 s on 16 vCPUs (AMD EPYC).", "r²SCAN+SOC single point with band energies (10 atoms, 147 k-points, bands at 13 k-points): 24 s on 16 vCPUs (AMD EPYC).", "Together these used 50 vCPU-minutes."]}}